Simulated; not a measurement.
{"formula": "RbZn4(BO3)3", "space_group": "P2/c", "property": "point defect", "of": {"defect": "interstitial O"}, "method": {"name": "r²SCAN supercell at one k-point, searched from several starting structures in PBEsol, corrected for its size, and set against HSE06's band edges", "program": "VASP 6.6.1, with our DFT code for the band edges and the permittivity, and pydefect 0.10.1 for the correction"}, "notes": ["Charges from +2 to −2 were calculated, in a supercell of 68 atoms whose images lie 8.5 Å apart. There, at one mean-value k-point, away from Γ, VASP relaxed 16 defect structures with PBEsol, and then, with r²SCAN, the best at each charge that the defect held. A relaxation stops, often at its first step in the second functional, once it is predicted to gain under 4 meV more in the first or 8 meV in the second, and that gain is counted. One that runs out of steps may have up to 50 meV left. The size correction (after Kumagai and Oba) uses a static permittivity of 6.7 to 8.2 by axis.", "Each charge's spin was chosen at a k-point that splits degenerate levels, and in PBEsol unless another came close there, so a higher one may be the true one. Only its likeliest places were calculated, so a lower one may have been missed. Only the nearest neighbours are listed, so longer bonds may be left out.", "The remaining notes are on the crystal's structure and ground state.", "The gap in r²SCAN is typically 20 to 30% too narrow, by our tests."], "caution": "Some of these results are doubtful; see the notes after them.", "structure": {"cell": {"a": 6.854, "b": 5, "c": 12.696, "beta": 92.46}, "sites": [["Rb", "2e", 0, 0.2289, 0.25], ["Zn", "4g", 0.209, 0.3348, 0.5609], ["Zn", "4g", 0.487, 0.1494, 0.1246], ["B", "2f", 0.5, 0.6538, 0.25], ["B", "4g", 0.1897, 0.1531, 0.9535], ["O", "2f", 0.5, 0.3773, 0.25], ["O", "4g", 0.0436, 0.2525, 0.8914], ["O", "4g", 0.2628, 0.1057, 0.4381], ["O", "4g", 0.2737, 0.2956, 0.0378], ["O", "4g", 0.4065, 0.2087, 0.669]], "relaxed_in": "r²SCAN", "starting_structure": "a measured one from the Crystallography Open Database"}, "values": {"stable_charges": null, "transition_levels": null, "formation_energy_with_fermi_level_at_valence_band_top_eV": null, "formation_energy_with_fermi_level_in_mid_gap_eV": null}, "ground_state": {"method": "r²SCAN", "program": "our DFT code", "energy_above_hull_meV_per_atom": 4, "magnetic_order": "none"}, "notes_on_the_results": {"notes": ["The band edges are HSE06's, by our DFT code, 4.8 eV apart. Aligned by the mean electrostatic potential, HSE06's valence-band top lies 0.91 eV below r²SCAN's, and its conduction-band bottom 0.41 eV above r²SCAN's, whose gap is 3.44 eV with the supercell's settings. Unless it is said below, a deep level stays put while those edges move, so its depth changes by that edge's shift.", "The defect's levels aren't settled, since at a charge of +1 a run didn't finish or didn't settle.", "The study goes on without counting those runs of the defect, so none of the numbers below is settled. That leaves no calculated state at a charge of +1, though one there may be stable. It may lie far lower, so any formation energy below may be far too high, and any charge beyond those that were calculated is a guess. As the Fermi level rises through the gap, the defect's charge goes from 0 to −1, then −2. (0/−1) lies 1.86 eV above the valence-band top and 2.91 eV below the conduction-band bottom. (−1/−2) lies 3.02 eV above the valence-band top and 1.75 eV below the conduction-band bottom.", "At a charge of −2, it has 1 B at 1.53 Å and 3 Zn at 2.09 to 2.25 Å, and one O atom has moved 0.9 Å away from it. At a charge of −1, with one unpaired electron and 76% of the atoms' spin on two O, it has 2 B at 1.48 to 1.53 Å. At a charge of 0, it has 1 B at 1.47 Å and 1 O at 1.53 Å.", "Formation energy, not settled: 1.91 eV with the Fermi level in mid-gap (2.44 eV at the valence-band top and −2.22 eV at the conduction-band bottom), under the conditions of growth that favour the defect most, with a chemical potential, counted from the element at 0 K, of −1.10 eV for O, in equilibrium with O₂ gas at 1000 K and 1 bar. Under the conditions that favour it least, it costs 2.17 eV more. Where the energy is below zero, the defect would form until it had moved the Fermi level. These energies put the crystal 4 meV per atom above its competing phases of other formulas, which is within the functional's error, so it is taken as level with them, which narrows the chemical potentials' range or fixes them.", "At a charge of 0 the defect can capture an electron from the conduction-band bottom, which frees 2.91 eV. Its luminescence isn't settled, since its levels aren't, so these numbers are only for information. The atoms then move, by 6.6 amu^½ Å in mass-weighted distance, and give 3.55 eV to phonons, which is more than that, so it gives off no light. Of that relaxation, 0.27 eV is the correction for the cell's size, mostly for the ions' polarisation beyond it. The motion and its forces are only those within the cell. By the forces that set off that motion, the phonons' mean energy is 33 meV, and so the Huang–Rhys factor is 107. The two states' parabolas cross 0.03 eV up, which is the classical barrier to capture without light. Any error in HSE06's gap passes into these energies."], "on_the_method": {"known_error": "This sort of defect wasn't checked systematically, but donors' levels deeper than 0.1 eV were 0.4 eV from measured ones on average, and anion vacancies' 0.6 eV; formation energies were 0.5 eV off for Schottky and Frenkel pairs, nearly all in halides, and a like calculation of neutral oxygen vacancies was 0.8 eV off."}}, "run_times": {"this_property": ["Our DFT code, r²SCAN single point (34 atoms, 24 k-points): 45 s on 4 vCPUs (Intel Xeon).", "Our DFT code, HSE06 single point with band energies (34 atoms, 18 k-points, bands at 1 k-point): 2.6 min on 16 vCPUs (Intel Xeon).", "Our DFT code, r²SCAN single point with band energies (34 atoms, 50 k-points, bands at 4 k-points): 18 s on 16 vCPUs (Intel Xeon).", "Our DFT code, r²SCAN DFPT Γ-point phonons, permittivity and Born charges with their ground state (34 atoms, 24 k-points, further k-points of its own for the field's response): 3.3 min on 16 vCPUs (Intel Xeon).", "pydefect, finite-size charge corrections, 16 runs: 2 to 3 s each on 4 vCPUs, summing to 38 s.", "Its runs, timed or not, include those on the perfect crystal, and any on an element, but not those behind its hull of competing phases."]}}